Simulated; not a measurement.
{"series": "Nb on Ta's site in different crystals", "what_changes": "the host, in order of its band gap", "about": "These values are gathered from the members' own records, and the series may have further members that aren't given here. A pair of members is compared in the methods that have both. The methods disagree on it if two put it in opposite orders, each by more than any stated margin, and it's otherwise too close to tell if one is within that margin. Signs are counted likewise. A percentage is null where the mean size is within the margin. Agreement between methods doesn't show that they're right.", "quantities": [{"quantity": "the acceptor level, at which it turns negative, in eV above the valence-band top", "methods_and_checks": ["Each member is one guest atom in a supercell at one k-point, corrected for the cell's size, and usually by a larger cell in r²SCAN, which in narrow gaps has four. With VASP its structures were searched for in PBEsol and relaxed in r²SCAN, with rVV10 where that is named. The hybrids HSE06 and DD-RSH-CAM, in our DFT code, start mainly from those and from each other's, and r²SCAN's levels are set against HSE06's band edges, so the three aren't independent. Spin–orbit coupling is left out. Where an element has several sites, members may be on different ones. A value that isn't settled is left out, and the members' own records have further doubts. On 104 measured levels r²SCAN was 14% of the gap off on average, which passed our mark. It missed on 3d metals on a site and in Ge. On 105 measured levels HSE06 was 13% of the gap off on average, which passed our mark. It missed on 3d metals on a site, on interstitials and in Ge. On 98 measured levels DD-RSH-CAM was 16% of the gap off on average, which passed our mark. It missed on 3d metals on a site, on interstitials, in Ge, on single acceptors, on interstitial hydrogen and on 3d metals. The tests of the method as it's run here weren't blind: the calculation, and our rules for which values count, were refined after results on those cases had been seen, though nothing was fitted to them. In earlier blind tests against measurement, all three passed our mark on hydrogen and missed it on single donors, and r²SCAN passed it on 3d metals and missed it on single acceptors. A level in the gap is never negative, so the tally of signs says nothing here."], "members": [{"member": "Ta3N5 (Cmcm)", "note": "None was found in each method."}, {"member": "Ta2O5 (C2/c)", "r²SCAN": 4.29, "HSE06": 4.32, "DD-RSH-CAM": 4.83}, {"member": "LiTaO3 (R3c)", "r²SCAN": 4.87, "HSE06": 4.86, "DD-RSH-CAM": 5.51}], "agreement": {"margin": 0.05, "all methods": {"on_each_member's_sign": {"agree": 2, "disagree": 0}, "on_each_pair's_order": {"agree": 1, "disagree": 0}}, "HSE06 against r²SCAN": {"on_each_member's_sign": {"agree": 2, "disagree": 0}, "on_each_pair's_order": {"agree": 1, "disagree": 0}, "mean_difference": 0.01, "mean_absolute_difference_as_percent_of_the_mean_size": 0.4, "mean_absolute_difference_in_changes_between_members_as_percent_of_their_mean_size": 6.9}, "DD-RSH-CAM against r²SCAN": {"on_each_member's_sign": {"agree": 2, "disagree": 0}, "on_each_pair's_order": {"agree": 1, "disagree": 0}, "mean_difference": 0.59, "mean_absolute_difference_as_percent_of_the_mean_size": 12.9, "mean_absolute_difference_in_changes_between_members_as_percent_of_their_mean_size": 17.2}}}, {"quantity": "formation energy from the elements at 0 K, with the Fermi level in mid-gap, in eV", "methods_and_checks": ["The guest comes from its element at 0 K, and any atom that it replaces returns to its own, so no compound limits their chemical potentials. The Fermi level is in the middle of HSE06's gap, and each method has its own lowest charge there. The elements have r²SCAN's structures and magnetic orders in each method, but for weak moments and moves worth under 0.05 eV, and any change that r²SCAN found in a larger supercell is added in each. Unless it's noted otherwise, the r²SCAN and rev-vdW-DF2 values are VASP's, shifted by our DFT code's difference from it on single points in r²SCAN. The HSE06 value comes from the same code and supercells as its levels, with no dispersion forces. The rev-vdW-DF2 value comes from single points in VASP on r²SCAN's structures and spins, at each charge within 0.5 eV of the lowest in r²SCAN. HSE06's and rev-vdW-DF2's formation energies haven't been checked against measurements."], "members": [{"member": "Ta3N5 (Cmcm)", "note": "HSE06's value rests on elemental Nb and Ta, and a hybrid is poorly suited to a metal with partly filled d bands.", "r²SCAN": 0.53, "HSE06": 0.52, "rev-vdW-DF2": 0.48}, {"member": "Ta2O5 (C2/c)", "note": "HSE06's value rests on elemental Nb and Ta, and a hybrid is poorly suited to a metal with partly filled d bands.", "r²SCAN": 0.72, "HSE06": 0.71, "rev-vdW-DF2": 0.65}, {"member": "LiTaO3 (R3c)", "note": "HSE06's value rests on elemental Nb and Ta, and a hybrid is poorly suited to a metal with partly filled d bands.", "r²SCAN": 0.77, "HSE06": 0.75, "rev-vdW-DF2": 0.7}], "agreement": {"margin": 0.1, "all methods": {"on_each_member's_sign": {"agree": 3, "disagree": 0}, "on_each_pair's_order": {"agree": 2, "disagree": 0, "too_close_to_tell": 1}}, "HSE06 against r²SCAN": {"on_each_member's_sign": {"agree": 3, "disagree": 0}, "on_each_pair's_order": {"agree": 2, "disagree": 0, "too_close_to_tell": 1}, "mean_difference": -0.0133, "mean_absolute_difference_as_percent_of_the_mean_size": 2.0, "mean_absolute_difference_in_changes_between_members_as_percent_of_their_mean_size": 4.2}, "rev-vdW-DF2 against r²SCAN": {"on_each_member's_sign": {"agree": 3, "disagree": 0}, "on_each_pair's_order": {"agree": 2, "disagree": 0, "too_close_to_tell": 1}, "mean_difference": -0.0633, "mean_absolute_difference_as_percent_of_the_mean_size": 9.4, "mean_absolute_difference_in_changes_between_members_as_percent_of_their_mean_size": 8.3}}}]}